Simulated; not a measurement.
{"formula": "Pd23Pt6Sb", "space_group": "I4/mmm", "property": "core-level shift in X-ray photoemission", "of": {"line": "Sb 3d", "reference": "antimony, in space group 166"}, "method": {"name": "r²SCAN without spin–orbit coupling, with a core electron lifted to the Fermi level on one atom in a supercell of 120 atoms, and the valence electrons relaxed (ΔSCF). Our own script subtracts the reference crystal's result", "program": "VASP 6.6.1", "known_error": "Our only tests on magnets were ten lines of Fe, Co, Ni, NiO, Co₃Sn₂S₂, CuBi₂O₄ and VN (to which r²SCAN gives moments), of which divalent Cu's lay 1.5 eV below the measured one, and the others from 0.7 below to 0.4 above, while in ionic oxides without moments most lines were about 1 eV too high."}, "notes": ["A positive shift is a higher binding energy than the reference's. The initial-state part is from the level's depth in the ground state, and the screening part is positive where the hole is screened less well than in the reference. Satellites, vibrations and surfaces are left out.", "The level's depth is from the crystal's own cell, and the screening part from two runs of the supercell with the same settings, with the hole and without. There the hole's atom is a species of its own, and the others may have softer PAW files.", "The reference was calculated at its measured structure.", "The remaining notes are on the crystal's structure and ground state.", "The magnetic orders were compared without spin–orbit coupling, which is strong on Pt, and can change which is lowest."], "caution": "The crystal's structure or ground state is in some doubt; see the notes after the results.", "values": {"binding_energy_from_the_fermi_level_eV": 528.57, "binding_energy_shift_eV": 0.37, "initial_state_part_eV": 0.2, "screening_part_eV": 0.17, "counted_from": "the Fermi level", "reference_counted_from": "the Fermi level"}, "structure": {"cell": {"a": 7.794, "c": 15.573}, "sites": [["Pd", "2a", 0, 0, 0], ["Pd", "4c", 0, 0.5, 0], ["Pd", "8f", 0.25, 0.25, 0.25], ["Pd", "16n", 0, 0.252, 0.1274], ["Pd", "16n", 0, 0.2536, 0.3713], ["Pt", "4e", 0, 0, 0.2487], ["Pt", "8h", 0.25, 0.25, 0], ["Sb", "2b", 0, 0, 0.5]], "relaxed_in": "r²SCAN", "starting_structure": "a calculated one from the Alexandria database"}, "ground_state": {"method": "r²SCAN", "program": "our DFT code", "energy_above_hull_meV_per_atom": 85, "magnetic_order": "ferromagnetic", "kind_of_order_is_decided_in_this_method": false}, "notes_on_the_results": {"notes": ["The spins were started in the crystal's ferromagnetic order. The reference, antimony, is calculated with no moments allowed, so any shift includes what the moments themselves do.", "The remaining notes are on the crystal's structure and ground state.", "The magnetic order is undecided, since the lowest states are too close to rank with confidence. DFT often gives a metal weak moments that the real one lacks, so this one's may not be real.", "Spin–orbit coupling takes the ground state's largest spin moment from 0.33 to 0.14 μB."]}, "run_times": {"this_property": ["VASP, r²SCAN ground state with its core levels, 2 runs: 48 s (2 atoms, 3,584 k-points) and 3.3 h (30 atoms, 200 k-points, spin-polarised) on 16 vCPUs (AMD EPYC).", "VASP, r²SCAN ΔSCF core-level binding energy from a ground state and a core-hole run, 2 runs: 2.2 min (32 atoms, 3×3×3 k-mesh) and 2.0 h (120 atoms, 18 k-points, spin-polarised) on 16 vCPUs (AMD EPYC).", "Together these used 85 vCPU-hours.", "Its runs, timed or not, include those on its reference."]}}